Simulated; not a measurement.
{"formula": "V4Mo3Al", "space_group": "P4/mmm", "property": "electric field gradients and quadrupole couplings", "method": {"name": "r²SCAN", "program": "dft", "known_error": "In our tests on 74 crystals, 83 quadrupole couplings of various elements lay typically 10% from the measured ones, and within 25% four times in five, though small ones can be far off."}, "notes": ["The gradients are for atoms at rest. Vzz is the tensor's principal value of largest size. A coupling is the size of eQVzz/h, for the isotope's tabulated quadrupole moment Q (Stone, IAEA, INDC(NDS)-0833, 2021). A site's number counts its element's sites in the structure's order."], "caution": "Some of these results are doubtful; see the notes after them.", "values": {"sites": {"V": {"Vzz_1e21_V_per_m2": 2.03, "asymmetry": 0.93, "isotope": "51V", "quadrupole_coupling_size_MHz": 2.55, "highest_NQR_line_MHz": 0.496}, "Mo1": {"Vzz_1e21_V_per_m2": null}, "Mo2": {"Vzz_1e21_V_per_m2": -4.31, "asymmetry": 0.0, "isotope": "95Mo", "quadrupole_coupling_size_MHz": 2.29, "highest_NQR_line_MHz": 0.688}, "Mo3": {"Vzz_1e21_V_per_m2": 9.04, "asymmetry": 0.0, "isotope": "95Mo", "quadrupole_coupling_size_MHz": 4.81, "highest_NQR_line_MHz": 1.44}, "Al": {"Vzz_1e21_V_per_m2": -0.16, "asymmetry": 0.0, "Vzz_axis": "along c", "isotope": "27Al", "quadrupole_coupling_size_MHz": 0.568, "highest_NQR_line_MHz": 0.17}}}, "structure": {"cell": {"a": 4.34, "c": 6.083}, "sites": [["V", "4i", 0, 0.5, 0.2413], ["Mo", "1a", 0, 0, 0], ["Mo", "1b", 0, 0, 0.5], ["Mo", "1c", 0.5, 0.5, 0], ["Al", "1d", 0.5, 0.5, 0.5]], "relaxed_in": "r²SCAN", "starting_structure": "a calculated one from the Alexandria database"}, "ground_state": {"method": "r²SCAN", "program": "dft", "energy_above_hull_meV_per_atom": 42, "magnetic_order": "none"}, "notes_on_the_results": {"notes": ["In 10²¹ V/m², Vzz comes out as −0.89 (asymmetry 0.00) at Mo1. That isn't given as a value, since it changes much with the k-points.", "By Löwdin's projections, Al's p orbital along the axis of Vzz holds 0.91 electrons, and the two across it 0.90 each on average. These counts move charge from anions to cations, so they compare only between sites with like neighbours, and to about 0.03 electron. In our tests an imbalance of under 0.2 electron followed the gradient poorly.", "At V, Mo2 and Mo3, a coarser mesh of k-points may change the gradient by up to a quarter, or by 0.04 × 10²¹ V/m² where it is small.", "Where the asymmetry is near 1, Vzz's sign and axis say little."]}, "run_times": {"this_property": ["r²SCAN single point with electric field gradients (8 atoms, 3,528 k-points): 12 s on 16 vCPUs (AMD EPYC).", "r²SCAN single point with electric field gradients (8 atoms, 1,694 k-points): 27 s on 4 vCPUs (AMD EPYC).", "r²SCAN single point (8 atoms, 768 k-points): 18 s on 4 vCPUs (AMD EPYC).", "Together these used 6.2 vCPU-minutes."]}}